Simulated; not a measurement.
{"formula": "Y2Co2Cu", "space_group": "C2/c", "property": "altermagnetism and spin splitting", "method": {"name": "r²SCAN", "program": "The DFT code and BoltzTraP2 26.3.1", "known_error": "Its classing of a given order agreed with a second analysis for all 137 antiferromagnets in our tests, and r²SCAN overstated the largest splitting by 40% in the one metal that we set against photoemission (Yang et al., arXiv:2405.12575)."}, "notes": ["The remaining notes are on the crystal's structure and ground state.", "r²SCAN puts the magnetic metals Cr, Fe and Co too low in energy beside many of their compounds, so one that has been made can seem unstable, most of all where that element is among its competing phases.", "r²SCAN can give a metal moments that are too large, or that the real one lacks, and can choose the wrong order."], "structure": {"cell": {"a": 8.512, "b": 5.419, "c": 8.036, "beta": 103.66}, "sites": [["Y", "8f", 0.1528, 0.1253, 0.1531], ["Co", "8f", 0.1316, 0.37, 0.503], ["Cu", "4e", 0, 0.6303, 0.25]], "relaxed_in": "r²SCAN", "starting_structure": "a calculated one from the Alexandria database"}, "values": {"is_altermagnet": true, "largest_spin_moment_within_a_sphere_μB": 1.4, "wave_type": "d", "mean_splitting_in_the_top_1_eV_of_filled_states_eV": 0.094, "mean_splitting_in_the_bottom_1_eV_of_empty_states_eV": 0.096, "largest_splitting_in_those_filled_states_eV": 0.728, "largest_spin_polarisation_of_a_current_percent": 10, "is_clearly_below_other_sorts_of_order": null, "best_other_order_less_best_altermagnet_meV_per_magnetic_atom": 6.3}, "ground_state": {"method": "r²SCAN", "program": "dft", "energy_above_hull_meV_per_atom": 113, "magnetic_order": "antiferromagnetic"}, "notes_on_the_results": {"notes": ["In the calculated order, spins are parallel out to 2.64 Å, and opposed in all of the Co–Co pairs at 4.15 Å and in all at 4.26 Å. The real crystal's pattern can be another.", "It is an altermagnet, of d-wave type. No translation or inversion takes one spin's atoms to the other's, but a twofold rotation does. So the two spins' bands are split, with a sign that changes across two surfaces through Γ. Of the orders that were searched, the best that isn't an altermagnet lies 11 meV per Co higher. An order that alternates from cell to cell is no altermagnet. For each of the 5 distinct ways to double the cell, the one that is most like this order was also run, with no atom moved from this order's own relaxed structure. The lowest of those, which alternates across the (001) planes, lies 6.3 meV per Co higher. The energy that is given for the best other order counts the lowest of the doubled cells too.", "The splittings leave out spin–orbit coupling, and are between each band and the same band of the other spin at its k-point. A mean splitting is over a mesh of 1,009 k-points that is skewed to keep off the planes where symmetry allows no splitting. The largest splitting found in the top 1 eV of the filled states is 0.73 eV, between −0.49 and +0.23 eV from the Fermi level, at a point near k = (0.62, 0.4, 0.26). Bands are paired in order of energy, which understates a splitting where they cross. By BoltzTraP2, at 300 K and with one relaxation time for both spins, a current is polarised by up to 10%, one way roughly along [1 2 1] and the other way roughly along [1 −2 1]. Here k is in the reciprocal axes of the conventional cell.", "The remaining notes are on the crystal's structure and ground state.", "Another structure of this formula, one from Alexandria in space group Immm, lies 49 meV per atom below the crystal."]}, "run_times": {"this_property": ["r²SCAN single point with band energies (10 atoms, 500 k-points, bands at 504 k-points, spin-polarised): 54 s on 16 vCPUs (Intel Xeon).", "BoltzTraP2, band interpolation and Boltzmann transport for one spin (10 atoms, 8 bands, 592 irreducible k-points): 5 s on 16 vCPUs (AMD EPYC).", "r²SCAN single point, 6 runs (spin-polarised): from 19 s (10 atoms, 240 k-points) to 4.2 min (20 atoms, 120 k-points) on 16 vCPUs (Intel Xeon), summing to 13 min.", "Together these used 3.7 vCPU-hours."]}}